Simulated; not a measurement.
{"formula": "Ca2CuScO3Se", "space_group": "P4/nmm", "property": "orbital make-up of the electronic states", "method": {"name": "r²SCAN, with Löwdin's projections of the states", "program": "our DFT code", "known_error": "In our tests on 61 crystals, our DFT code and VASP agreed within 0.05 eV on a centre and 1 point on a share nine times in ten, but another choice of orbitals often changes a share by 10 to 60% of itself, and typically moves a centre by 0.1 eV, or by 0.3 for an early metal's d and 0.7 for a metal's p."}, "notes": ["Our DFT code projects the states on free atoms' orbitals, made orthogonal by Löwdin's method, and our own script averages over energy, so counts and shares are approximate.", "A shell's centre is the mean energy of the middle 80% of its filled states, over all its element's atoms, and its marks are the means around their 10% and 90% points. Its count includes its share of the bonds, so a formally empty shell has one too.", "What a shell has below the lowest energy that is counted, as in the 2s bands of N, O and F, is left out, so its count can be short.", "Energies are from the valence-band top, and states are counted down to −12 eV. A shell may have gaps between its marks, so its centre is a mean and needn't be a level. Weight in a distant band can pull a mark far out, and the centre too.", "The shares of the highest filled and the lowest empty state are means over any states that are degenerate with them. Those within 0.3 eV can differ, since a flatter band nearby can outweigh that state.", "The empty d shell of Ca is projected on for the shares, and not for the counts.", "The d shells of Ca and Sc are wide enough to take in part of the neighbours' states, so their weight in the filled states can be too high.", "These states are calculated without spin–orbit coupling, which would split Se 4p.", "The remaining notes are on the crystal's structure and ground state.", "r²SCAN puts Cu's and Ag's filled d levels too high, so such a compound's gap is typically 0.8 to 1.5 eV too narrow, and can close."], "caution": "Some of these results are doubtful; see the notes after them.", "structure": {"origin_choice": 2, "cell": {"a": 3.996, "c": 15.088}, "sites": [["Ca", "2c", 0.25, 0.25, 0.1944], ["Ca", "2c", 0.25, 0.25, 0.4166], ["Cu", "2a", 0.75, 0.25, 0], ["Sc", "2c", 0.25, 0.25, 0.6918], ["O", "2c", 0.25, 0.25, 0.5609], ["O", "4f", 0.75, 0.25, 0.2868], ["Se", "2c", 0.25, 0.25, 0.9002]], "relaxed_in": "r²SCAN", "starting_structure": "a calculated one from the Open Quantum Materials Database"}, "values": {"filled_shells": {"Cu 3d": {"electrons_per_atom": 9.8, "centre_eV": -2.04, "lower_mark_eV": -3.7, "upper_mark_eV": -0.8}, "Sc 3d": {"electrons_per_atom": 1.4, "centre_eV": -4.38, "lower_mark_eV": -5.3, "upper_mark_eV": -3.2}, "O 2p": {"electrons_per_atom": 5.2, "centre_eV": -3.77, "lower_mark_eV": -5.0, "upper_mark_eV": -2.7}, "Se 4p": {"electrons_per_atom": 5.1, "centre_eV": -3.67, "lower_mark_eV": -5.7, "upper_mark_eV": -0.7}}, "shares_within_0.3_eV_of_the_valence_band_top_percent": {"Se 4p": 47, "Cu 3d": 45, "Ca 3d": 3, "O 2p": 2, "the rest": 3}, "shares_within_0.3_eV_of_the_conduction_band_bottom_percent": {"Se 4p": 11, "Ca 3d": 4, "O 2p": 2, "Sc 3d": 2, "the rest": 81}, "shares_of_the_highest_filled_state_percent": {"Se 4p": 53, "Cu 3d": 43, "Ca 3d": 2, "O 2p": 1, "the rest": 1}, "shares_of_the_lowest_empty_state_percent": {"Se 4p": 8, "Ca 3d": 4, "Sc 3d": 2, "the rest": 86}}, "ground_state": {"method": "r²SCAN", "program": "our DFT code", "energy_above_hull_meV_per_atom": 87, "magnetic_order": "none"}, "notes_on_the_results": {"notes": ["The rest of the states lies in shells that aren't named, such as most elements' outer s, or in no orbital, as between the atoms. At the conduction-band bottom it is so large that the named shells are a poor description. Most metals' empty p shells aren't projected on, so their neighbours' counts and shares take in part of that weight."]}, "run_times": {"this_property": ["Our DFT code, r²SCAN single point with density of states, 2 runs (16 atoms, 147 k-points, 784-point k-mesh for the density of states): 22 to 26 s each on 16 vCPUs (AMD EPYC).", "Of these, the runs added for the analysis of the shells (methods run: r²SCAN) used 6.9 vCPU-minutes.", "Of these, the runs added for the analysis of the band edges (methods run: r²SCAN) used 5.9 vCPU-minutes.", "A calculation may also rest on runs that weren't added for it."]}}